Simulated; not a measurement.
{"property": "capture of carriers at a defect's level", "host": "wurtzite GaN", "formula": "GaN", "space_group": "P6_3mc", "defect": "Li on a site of Ga next to P on a site of N", "symbol": "Li_Ga–P_N", "level": "(-1/-2)", "series": ["Capture at the levels of Li_Ga–P_N in wurtzite GaN", "Capture at the (-1/-2) level of Li_Ga in wurtzite GaN, alone and with a neighbouring defect", "Capture at the (-1/-2) level of P_N in wurtzite GaN, alone and with a neighbouring defect"], "method": "Every value is calculated by DFT, and not measured, in our plane-wave PAW DFT code. Each is under its method's name: the screened hybrid HSE06; DD-r²SCAN, which is r²SCAN with a share of 1/ε∞ = 0.184 of unscreened exact exchange; the middle-range hybrid HISS; or plain r²SCAN, whose gap is too narrow. The cell has 156 sites, on r²SCAN's lattice, with one mean-value k-point and smooth cutoffs centred on 480 eV (HSE06 and HISS) and 510 eV (DD-r²SCAN and r²SCAN). Each charge's start came from a search of many sites, shapes and spins in r²SCAN and HSE06, on an earlier build. HSE06 relaxed those starts. To find two states that a downhill path joins, one charge's structure is then given the other charge and relaxed. Each method relaxed both states at those spins, and followed each along the line through the minima, with closed shells kept unpolarised. Lower electronic states were searched for at both minima's structures, and not at the other points. The points take a looser SCF tolerance than the default, which moved a test's energy by under 0.2 meV. Where the carrier leaves its orbital on the defect, the difference of the two curves is extended as a straight line. Levels have Kumagai and Oba's correction (Phys. Rev. B 89, 195205), and count from that method's own band edges. The ions beyond the cell are added, as a second vibration that a point charge displaces, to the relaxation energies, Huang–Rhys factors, light, barriers and cross-sections. Cross-sections follow Alkauskas, Yan and Van de Walle (Phys. Rev. B 90, 075202), on each method's anharmonic curves. All take HSE06's electron–phonon coupling with the bands within 26 meV of the edge, uncorrected for the cell's charge, and a point charge's Sommerfeld factor at HSE06's harmonic mean mass. That analysis is by our own code. There is no spin–orbit coupling, dispersion term, vibrational entropy or narrowing of the gap by vibrations.", "lab_check": {"result": "This kind missed most of the marks that were set before it was compared with measurements. Only its levels passed. The figures are HSE06's, mostly for Si, Ge and GaN, and no gate oxide or silicon nitride was checked.", "levels": "Passed in HSE06 and DD-r²SCAN, and missed in the other two. 55 of 57 were found, and missed by 0.13 eV on average (10% of the gap), and by up to 0.67. DD-r²SCAN's missed by 0.13, HISS's by 0.18 and r²SCAN's by 0.28. Differences within a host missed by 0.14 eV, which is 90% of their mean size, though those over 0.2 eV had the right sign in 93% of pairs. The only three in oxides (Ga₂O₃ and ZnO) were all about 0.4 eV too shallow (34 to 71% of their depth). HSE06's gaps of GaN and AlN are 8% too narrow, and the other hybrids' 5 to 16% too wide. Oxides' gaps may be further off.", "relaxation_energies": "Missed. 20 were too large by 0.17 eV on average (53% of the measured mean), as an offset and not a factor, and the other hybrids' were larger still. In GaN about 0.07 eV of that comes from how the measured ones are defined. Changes within a host were good to 28%, and those over 0.1 eV had the right sign in 96% of pairs. Ten phonon energies were 37% too low, largely as they leave out the ions beyond the cell.", "light": "Missed. All 16 energies were too low, by 0.45 eV on average (17%; DD-r²SCAN's missed by 12% and HISS's by 11%) and by up to 1.3 in ZnO, though changes over 0.2 eV within a host all had the right sign. Ten widths in GaN were within 11% on average, but their order was unreliable.", "cross_sections": "Missed badly. 30 of 44 got a value. The 16 that release under three times their relaxation energy were off by a median factor of 10, and by up to 10⁵. The other 14 were off by a median factor of about 6,000, and by up to 10¹⁰ or more, nearly all too low, as were all 7 at attractive centres.", "barriers": "Missed. The cross-sections' own had a value for only 11, which missed by 0.02 eV on average, or as much as their size. Of the 16 classical barriers on the curves, 8 were under 0.1 eV, and the rest were 0.12 to 2.3 eV. So a high barrier or a small cross-section here doesn't show that the real capture is slow."}, "known_error": "A random sample, of 69 levels of 25 defects, was repeated in HSE06 in a cell about twice as large, at one k-point. In gaps over 2 eV the levels moved by 0.3% of the gap on average, the relaxation energies by 1.5% of their mean and the barriers by 5% of theirs. In narrower gaps those were 1.3%, 7% and 27%, the last mostly in a few cases. Cross-sections typically moved under twofold, but at worst by over 10⁵ (in Ge). By the later, fuller set of those repeats, about one in nine distances between the minima, and one in seven Huang–Rhys factors, moved by 10% or more. Searching 26 crossings in all coordinates changed their barriers by about 20% of their mean, and lowered 5 by over 0.1 eV. In a small cell, VASP's HSE06 repeated 172 sums of the two relaxation energies to 0.3% of their mean in the wider gaps, and to 0.5% in the narrower. In one more it ended in another electronic state, and was 55% higher. A barrier that rests on an extended curve is rough. Searching 61 defects again, with three times the random moves, found a lower state at 7 of their 183 stable charges (4%).", "definitions": "Q is the mass-weighted distance along the straight line from the higher charge's minimum (x = 0) to the lower's (x = 1). A charge's relaxation energy is its energy at the other's structure above its own minimum. Its phonon energy is from the cell's curvature along Q about that minimum, and its Huang–Rhys factor counts the phonons in its relaxation. A barrier on the curves is the least classical energy at which the two states meet, with the carrier at its band's edge. Tunnelling or a crossing off the line can make a real activation energy far lower, and a repulsive centre's field adds to it. Marcus's is (released − λ)²/4λ, for the mean relaxation energy λ, where the two are within twofold. A capture is inverted if it releases more than the final charge's relaxation energy. Light's energies are vertical ones, between the level and that band's edge. They're given where they lie in the gap and both charges keep the carrier on the defect, and don't show that it glows. A width is at half height, for a Gaussian. It takes one vibration along the line for all those in the cell, and so is narrower than they would give wherever soft and stiff ones both take part. A cross-section is for direct capture by many phonons alone, into one final structure, and is the coefficient over √(3kT/m), with the density-of-states mass. It leaves out capture through excited or hydrogen-like states, other vibrations, Auger capture and light, so a real one can be far larger. The carrier is taken to be in its band, though many oxides trap holes by themselves. A host's atom between the sites, with an empty site beside it, has sometimes just swung aside by about 1 Å, with its bonds whole. A small v is a vacancy.", "band_gap_eV": {"HSE06": 3.21, "DD-r²SCAN": 3.69, "HISS": 4.06, "r²SCAN": 2.36}, "level_above_valence_band_eV": {"HSE06": 1.93, "DD-r²SCAN": 2.17, "HISS": 2.27, "r²SCAN": 1.5}, "distance_between_the_minima_u½Å": {"HSE06": 1.47, "DD-r²SCAN": 1.52, "HISS": 1.64, "r²SCAN": 1.34}, "longest_move_of_an_atom_Å": {"HSE06": 0.12, "DD-r²SCAN": 0.11, "HISS": 0.1, "r²SCAN": 0.12}, "part_of_each_relaxation_energy_from_ions_beyond_the_cell_eV": 0.14, "states": [{"charge": -1, "net_spin_μB": 1, "structure_in_HSE06": "One Li lies 0.65 Å from a 4-fold site of Ga, with 3 N at 1.95 Å, 1 P at 2.37 Å and 3 Ga at 2.69 Å. One P lies on a 4-fold site of N, with 3 Ga at 2.24 Å and 1 Li at 2.37 Å. Those two atoms are 2.37 Å apart.", "relaxation_energy_eV": {"HSE06": 0.48, "DD-r²SCAN": 0.5, "HISS": 0.57, "r²SCAN": 0.41}, "phonon_energy_meV": {"HSE06": 36, "DD-r²SCAN": 36, "HISS": 36, "r²SCAN": 35}, "Huang_Rhys_factor": {"HSE06": 11.0, "DD-r²SCAN": 12.0, "HISS": 13.0, "r²SCAN": 9.2}}, {"charge": -2, "net_spin_μB": 0, "structure_in_HSE06": "One Li lies 0.53 Å from a 4-fold site of Ga, with 3 N at 2.00 Å and 1 P at 2.23 Å. One P lies on a 4-fold site of N, with 3 Ga at 2.20 Å and 1 Li at 2.23 Å. Those two atoms are 2.23 Å apart.", "relaxation_energy_eV": {"HSE06": 0.52, "DD-r²SCAN": 0.54, "HISS": 0.61, "r²SCAN": 0.45}, "phonon_energy_meV": {"HSE06": 39, "DD-r²SCAN": 39, "HISS": 39, "r²SCAN": 39}, "Huang_Rhys_factor": {"HSE06": 11.0, "DD-r²SCAN": 12.0, "HISS": 14.0, "r²SCAN": 9.5}}], "electron_capture": {"reaction": "Li_Ga–P_N(-1) + e⁻ → Li_Ga–P_N(-2)", "centre": "repulsive", "energy_released_eV": {"HSE06": 1.28, "DD-r²SCAN": 1.52, "HISS": 1.79, "r²SCAN": 0.86}, "barrier_on_the_curves_eV": {"r²SCAN": 0.09}, "Marcus's_barrier_eV": {"HSE06": 0.3, "DD-r²SCAN": 0.48, "HISS": 0.61, "r²SCAN": 0.11}, "emitted_light_eV": {"HSE06": 0.76, "DD-r²SCAN": 0.98, "HISS": 1.18, "r²SCAN": 0.41}, "its_width_at_0_K_eV": {"HSE06": 0.39, "DD-r²SCAN": 0.4, "HISS": 0.41}, "absorbed_light_that_frees_the_carrier_eV": {"HSE06": 1.76, "DD-r²SCAN": 2.02, "HISS": 2.36, "r²SCAN": 1.28}, "doubts_on_the_cross_section": "The coupling along the line is very weak, as it is where symmetry forbids it, so other vibrations, or a band just past the edge, may carry the capture.", "direct_multiphonon_cross_section_at_300_K_cm²": {"HSE06": 1.1e-21, "DD-r²SCAN": 6.5e-23, "HISS": 4.8e-24, "r²SCAN": 3.5e-20}, "its_range_among_the_hybrids_in_decades": 2.4, "in_HSE06": {"coupling_eV_per_u½Å": 0.0015, "coupling_taken_at": "Li_Ga–P_N(-2)", "Sommerfeld_factor_at_300_K": 0.034, "coefficient_at_300_K_cm³_per_s": 2.9e-14, "cross_section_cm²": {"150 K": 1.6e-22, "450 K": 4.6e-21}, "its_activation_energy_near_300_K_eV": 0.09}}, "hole_capture": {"reaction": "Li_Ga–P_N(-2) + h⁺ → Li_Ga–P_N(-1)", "centre": "attractive", "energy_released_eV": {"HSE06": 1.93, "DD-r²SCAN": 2.17, "HISS": 2.27, "r²SCAN": 1.5}, "barrier_rests_on_an_extended_curve_in": "HSE06, DD-r²SCAN, HISS and r²SCAN", "Marcus's_barrier_eV": {"HSE06": 1.03, "DD-r²SCAN": 1.3, "HISS": 1.2, "r²SCAN": 0.66}, "emitted_light_eV": {"HSE06": 1.45, "DD-r²SCAN": 1.67, "HISS": 1.7, "r²SCAN": 1.09}, "its_width_at_0_K_eV": {"HSE06": 0.37, "DD-r²SCAN": 0.37, "HISS": 0.39, "r²SCAN": 0.35}, "absorbed_light_that_frees_the_carrier_eV": {"HSE06": 2.45, "DD-r²SCAN": 2.71, "HISS": 2.88, "r²SCAN": 1.95}, "doubts_on_the_cross_section": "In HSE06 the capture releases over three times its relaxation energy, where one vibration gives far too little, and other routes usually take over. The coupling along the line is very weak, as it is where symmetry forbids it, so other vibrations, or a band just past the edge, may carry the capture. An attractive centre often captures much faster through its hydrogen-like states.", "direct_multiphonon_cross_section_at_300_K_cm²": {"HSE06": 1.4e-24, "DD-r²SCAN": "under 1e-24", "HISS": "under 1e-24", "r²SCAN": 9.5e-22}, "in_HSE06": {"coupling_eV_per_u½Å": 0.0015, "coupling_taken_at": "Li_Ga–P_N(-1)", "Sommerfeld_factor_at_300_K": 23.0, "coefficient_at_300_K_cm³_per_s": 1.4e-17, "cross_section_cm²": {"150 K": "under 1e-24", "450 K": 6.3e-24}, "its_activation_energy_near_300_K_eV": 0.07}}, "agreement_between_methods": {"the_level_lies": {"in the gap's upper half": "HSE06, DD-r²SCAN, HISS and r²SCAN"}, "the_lower_barrier_on_the_curves_is": {"the electron's": "HSE06, DD-r²SCAN, HISS and r²SCAN"}, "the_electron's_capture_is": {"inverted": "HSE06, DD-r²SCAN, HISS and r²SCAN"}, "the_hole's_capture_is": {"inverted": "HSE06, DD-r²SCAN, HISS and r²SCAN"}, "range_of_λ_among_the_hybrids_as_percent_of_its_mean": 17}, "atoms_in_HSE06": {"orbital_that_takes_the_carrier": "By Löwdin's projections at x = 0.5 and one k-point, which can make like atoms differ, it has 52% on P1 (mostly p), 8% on N3 (mostly p), 8% on N2 (mostly p) and 8% on N1 (mostly p), and 3% on the half of the atoms that is furthest from the defect.", "bonds_and_near_distances_that_change_most_Å_from_-1_to_-2": ["Li1–P1 2.371 → 2.227", "Ga4–Li1 2.690 → 2.791", "Ga5–Li1 2.692 → 2.791", "Ga6–Li1 2.692 → 2.791", "N1–Li1 1.954 → 2.001", "N2–Li1 1.955 → 2.000"], "columns": "atom | place at x = 0, in Å from the defect's middle | move to x = 1, in Å | moments at x = 0 and 1, in μB | Bader charges likewise", "nearest_atoms": ["Li1 | 0.00 0.00 -1.19 | 0.00 0.00 0.12 | 0.02 0.00 | 0.86 0.86", "P1 | 0.00 0.00 1.19 | 0.00 0.00 -0.03 | 0.48 0.00 | -0.86 -1.14", "N1 | 1.70 -0.98 -1.22 | 0.03 -0.02 -0.05 | 0.07 0.00 | -1.71 -1.73", "N2 | 0.00 1.96 -1.22 | 0.00 0.04 -0.06 | 0.08 0.00 | -1.71 -1.73", "N3 | -1.69 -0.97 -1.22 | -0.03 -0.02 -0.06 | 0.08 0.00 | -1.70 -1.73", "Ga1 | -1.78 -1.02 2.08 | 0.06 0.03 0.03 | 0.03 0.00 | 1.51 1.46", "Ga2 | 0.00 2.05 2.08 | 0.00 -0.07 0.03 | 0.03 0.00 | 1.51 1.46", "Ga3 | 1.77 -1.02 2.07 | -0.06 0.03 0.03 | 0.03 0.00 | 1.51 1.46", "Ga4 | -1.61 -0.93 -3.12 | 0.00 0.00 -0.02 | 0.01 0.00 | 1.67 1.67", "Ga5 | 1.62 -0.94 -3.12 | 0.00 0.00 -0.02 | 0.01 0.00 | 1.67 1.67", "Ga6 | 0.01 1.87 -3.12 | 0.00 0.00 -0.02 | 0.01 0.00 | 1.67 1.67"]}, "curves_in_HSE06": {"columns": "x | Q in u½Å | the cell's energy in eV above its own minimum, of Li_Ga–P_N(-1) | of Li_Ga–P_N(-2). Brackets mark a point that the curve leaves out, as one charge's electrons are changing their state there or before it, and a dash one that wasn't obtained.", "points": ["-2.86 | -4.21 | 2.595 | 4.963", "-2.08 | -3.07 | 1.395 | 3.274", "-1.35 | -1.99 | 0.596 | 1.965", "-0.65 | -0.95 | 0.138 | 0.991", "0.00 | 0.00 | 0.000 | 0.375", "0.25 | 0.37 | 0.021 | 0.213", "0.50 | 0.74 | 0.084 | 0.096", "0.75 | 1.11 | 0.189 | 0.024", "1.00 | 1.47 | 0.337 | 0.000", "1.60 | 2.36 | 0.870 | 0.145", "2.22 | 3.28 | 1.673 | 0.609", "2.84 | 4.18 | (2.573) | 1.410", "3.47 | 5.12 | – | 2.612"]}, "host_crystal": {"primitive_cell_Å": ["3.1839 0.0000 0.0000", "-1.5920 2.7574 0.0000", "0.0000 0.0000 5.1846"], "supercell_matrix": [[3, -1, 1], [-2, -3, 2], [1, -2, -2]], "nearest_image_Å": 12.6, "means_over_directions_in_r²SCAN": {"optical_permittivity": 5.43, "static_permittivity": 9.95, "mean_longitudinal_optical_phonon_meV": 91}, "masses_of_one_band_and_valley_in_HSE06": {"electron": {"density_of_states": 0.2, "harmonic_mean": 0.2}, "hole": {"density_of_states": 1.4, "harmonic_mean": 0.51}}}, "run_times": ["HSE06 relaxation and search for lower electronic states in our DFT code, 3 runs (156 atoms): 19 to 24 s each on one H100.", "HSE06 in our DFT code: both charges' relaxations, the points of both curves, and the searches for lower electronic states (156 atoms): 184 s on one H100.", "HSE06 relaxation of the perfect supercell, and band edges in the primitive cell, in our DFT code (156 atoms): 19 s on one H200.", "HSE06 electron–phonon couplings with the band edges in our DFT code (156 atoms): 121 s on one H100.", "DD-r²SCAN in our DFT code: both charges' relaxations, the points of both curves, and the searches for lower electronic states (156 atoms): 199 s on one H100.", "DD-r²SCAN relaxation of the perfect supercell, and band edges in the primitive cell, in our DFT code (156 atoms): 17 s on one H200.", "HISS in our DFT code: both charges' relaxations, the points of both curves, and the searches for lower electronic states (156 atoms): 226 s on one H100.", "HISS relaxation of the perfect supercell, and band edges in the primitive cell, in our DFT code (156 atoms): 28 s on one H200.", "r²SCAN in our DFT code: both charges' relaxations, the points of both curves, and the searches for lower electronic states (156 atoms): 753 s on 32 vCPUs (AMD EPYC 9755).", "r²SCAN relaxation of the perfect supercell, and band edges in the primitive cell, in our DFT code (156 atoms): 12 s on one H200."]}